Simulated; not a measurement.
{"formula": "MgP2O6", "space_group": "C2/c", "property": "point defect", "of": {"defect": "Sm on Mg's site", "site": ["Mg", "4e", 0, 0.5526, 0.25]}, "method": {"name": "r²SCAN supercell at one k-point, searched from several starting structures in PBEsol, relaxed in VASP, given its energies by single points in our DFT code, corrected for its size, and set against HSE06's band edges, with the 4f electrons of Sm held in the core, as many as Sm³⁺ has", "program": "VASP 6.6.1 for the supercells' structures, with our DFT code for their energies, our DFT code for the band edges and the permittivity, and pydefect 0.10.1 for the correction", "known_error": "This sort of defect wasn't checked systematically, but donors' levels deeper than 0.1 eV were 0.4 eV from measured ones on average, and anion vacancies' 0.6 eV; any level at which the 4f shell of Sm gains or loses an electron is missing, and so is any charge that needs one; formation energies were 0.5 eV off for Schottky and Frenkel pairs, nearly all in halides, and a like calculation of neutral oxygen vacancies was 0.8 eV off. All those tests but the oxygen vacancies' had VASP's energies for the supercells, and not our DFT code's. The cells weren't relaxed again in our DFT code, which would usually change the energies only slightly."}, "notes": ["Charges from +1 to −1 were calculated, in a supercell of 108 atoms whose images lie 10.0 Å apart. There, at one mean-value k-point, away from Γ, VASP relaxed twelve defect structures with PBEsol, and then, with r²SCAN, the best at each charge that the defect held. A relaxation stops, often at its first step in the second functional, once it is predicted to gain under 4 meV more in the first or 8 meV in the second, and that gain is counted. One that runs out of steps may have up to 50 meV left. The size correction (after Kumagai and Oba) uses a static permittivity of 4.6 to 6.0 by axis. Of two sites it is on the one that is lowest at a charge of +1, by 0.57 eV in PBEsol. Its other charges were started only there, and on another site its levels may differ.", "The 4f electrons of Sm are held in the core, so any band edge, level or trapping that they would bring is left out.", "This Sm has its usual valence at a charge of +1, so at −1 the last electrons may be trapped on the host's atoms beside it. Only the nearest neighbours are listed, so longer bonds may be left out. HSE06 often makes so wide a gap too narrow, by a few tenths of an eV or, in the widest, by over 2 eV, so levels may lie further from one edge or both than is given, and one just inside the true gap may be missed. The edges' error also passes into the formation energies of charged states, and of those with a shallow or localised carrier.", "The remaining notes are on the crystal's structure and ground state.", "The gap in r²SCAN is typically 20 to 30% too narrow, by our tests."], "caution": "Some of these results are doubtful; see the notes after them.", "structure": {"cell": {"a": 11.749, "b": 8.261, "c": 9.982, "beta": 119.04}, "sites": [["Mg", "4c", 0.25, 0.25, 0], ["Mg", "4e", 0, 0.5526, 0.25], ["P", "8f", 0.0088, 0.2383, 0.4768], ["P", "8f", 0.1972, 0.0096, 0.6967], ["O", "8f", 0.0289, 0.3809, 0.4033], ["O", "8f", 0.0493, 0.2588, 0.9185], ["O", "8f", 0.0759, 0.1072, 0.1517], ["O", "8f", 0.1444, 0.146, 0.5665], ["O", "8f", 0.2016, 0.4191, 0.8246], ["O", "8f", 0.2333, 0.0795, 0.8474]], "relaxed_in": "r²SCAN", "starting_structure": "a calculated one from the Materials Project"}, "values": {"host_band_gap_eV": 7.74, "stable_charges": [1], "further_charges_may_be_stable": true, "transition_levels": [], "formation_energy_with_fermi_level_at_valence_band_top_eV": {"+1": -2.5}, "formation_energy_with_fermi_level_in_mid_gap_eV": 1.37, "growth_for_these_energies": {"favours_the_defect": "most", "chemical_potentials_from_elements_at_0_K_eV": {"Sm": -7.04, "Mg": -4.44}, "in_equilibrium_with": ["elemental P", "solid SmP₃O₉ from the Materials Project", "solid SmPO₄ from the Materials Project"]}}, "ground_state": {"method": "r²SCAN", "program": "our DFT code", "energy_above_hull_meV_per_atom": 0, "magnetic_order": "none"}, "notes_on_the_results": {"notes": ["Aligned by the mean electrostatic potential, HSE06's valence-band top lies 0.87 eV below r²SCAN's, and its conduction-band bottom 0.35 eV above r²SCAN's, whose gap is 6.52 eV with the supercell's settings. Unless it is said below, a deep level stays put while those edges move, so its depth changes by that edge's shift.", "The formation energies and levels are from single points in our DFT code with r²SCAN, at the same k-point, on the structures that VASP relaxed: the perfect cell's and the defect's at charges of +1, 0 and −1. The elements' energies are our DFT code's too, as the chemical potentials are. The structures, the spins and the orbitals that decide which states count are VASP's. So are r²SCAN's own gap and band edges above. Our DFT code holds the 4f electrons of Sm in the core too, with an f projector that was set by agreement with VASP.", "At a charge of +1, it has 6 O at 2.21 to 2.35 Å, where Mg had 6 O at 1.99 to 2.16 Å. At a charge of −1, it has 6 O at 2.24 to 2.36 Å and 1 P at 2.64 Å, where Mg had 6 O at 1.99 to 2.16 Å, and one P atom has moved 0.7 Å towards the defect's site.", "At a charge of −1, but for the move of the conduction-band bottom to HSE06's, electrons are bound hardly more deeply than in the perfect crystal, if at all, and may lie on the host. So that charge isn't counted. Whether a charge more negative than +1 is stable isn't known, since that turns on an energy that this method can't give.", "These numbers aren't settled, and are only for information. With the Fermi level at the valence-band top, the formation energy came out at 3.95 eV at a charge of 0 and 8.85 eV at −1. Counted from the valence-band top, the runs put the level (+1/−1) at 5.68 eV.", "O₂ is taken as no richer than at 1000 K and 1 bar, and all else is at 0 K. With the Fermi level less than 2.50 eV above the valence-band top its energy is below zero, so it would form until it had pushed the Fermi level back.", "Another form of this crystal is 2 meV per atom lower, so this one may be unstable to a distortion that this supercell can't hold."]}, "run_times": {"this_property": ["Our DFT code, r²SCAN single point, 2 runs: 37 s (36 atoms, 30 k-points) and 73 s (108 atoms, 1 k-point) on 4 vCPUs.", "Our DFT code, r²SCAN single point, 3 runs (108 atoms, 1 k-point): from 14 s to 27 s (both of those: charged cell) on 16 vCPUs (Intel Xeon), summing to 64 s.", "Our DFT code, HSE06 single point with band energies (36 atoms, 16 k-points, bands at 1 k-point): 1.8 min on 16 vCPUs (AMD EPYC).", "Our DFT code, r²SCAN single point with band energies (36 atoms, 48 k-points, bands at 4 k-points): 10 s on 16 vCPUs (AMD EPYC).", "Our DFT code, r²SCAN DFPT Γ-point phonons, permittivity and Born charges with their ground state (36 atoms, 30 k-points, further k-points of its own for the field's response): 94 s on 16 vCPUs (AMD EPYC).", "pydefect, finite-size charge corrections, 11 runs: 2 to 3 s each on 4 vCPUs (AMD EPYC), summing to 30 s.", "Its runs, timed or not, include those on the perfect crystal, and any on an element, but not those behind its hull of competing phases."]}}